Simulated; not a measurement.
{"fragment": "HCO", "formula": "CHO", "face": "Mo(321)", "about": "Part of a network of reactions for the thermal atomic layer deposition of Mo on itself. The slab was cut from the crystal at rev-vdW-DF2's lattice (a = 3.149 Å), and is 8.2 Å thick, with its lowest 45% of atoms held. It has narrow (110) terraces, between close-packed steps. In rev-vdW-DF2's tests of this slab with Cl, CO and an adatom, a finer k-mesh than the energies' moved an energy of adsorption by up to 0.02 eV (0.9%), a wider cell (where the site was the same) by 0.010 eV (0.5%), and more held layers by 0.007 eV (0.4%), where the percentages are of those energies' mean size.", "method": "Plane-wave PAW DFT. rev-vdW-DF2 made the structures and vibrations, from starts that learned potentials proposed, and r²SCAN+rVV10, optB88-vdW and RPBE are single points on those structures. optB88-vdW is close kin to rev-vdW-DF2, so their agreement shows little, and RPBE has no dispersion, so it binds large fragments too weakly. A star marks what is adsorbed. Each fragment is alone in its cell on a clean face, where a film that grows is crowded and rough. Energies are electronic, with no zero-point energy unless they say so. The slab is Mo66, with its lowest 30 atoms held, in a cell of 1.11 nm² by 22.5 Å, with a dipole correction. Its k-mesh is 2×2 shifted for structures and 3×3 for energies, which are extrapolated from a Gaussian smearing of 0.2 eV. Each energy had a search for lower electronic states. rev-vdW-DF2's also tested for a magnet, and the other methods have spin only where it found one. Free molecules and solids were relaxed in rev-vdW-DF2 too, in cells and meshes of their own, and each method has one cutoff for them and the slab. Atoms count as bonded within 1.22 times the sum of their covalent radii plus 0.1 Å, and hollows of different stacking aren't told apart. Wavenumbers are with the slab held still, so by the reduced mass the stretch of a bond to one of its atoms is too low, by up to about half where that atom is much the lighter.", "search": "The learned potential PET-MAD relaxed 40 starts, which were made by docking it at random sites. It then tried 16 changes to the lowest. Another learned potential relaxed 96 more starts. DFT relaxed 5 of the proposed structures.", "known_errors": ["Against 9 binding energies of H, O and small molecules on Ru, Rh and Ir, derived from measurements, the mean absolute error was 0.33 eV (29% of the mean size) in rev-vdW-DF2, 0.49 (43%) in r²SCAN+rVV10, 0.33 (29%) in optB88-vdW and 0.29 (25%) in RPBE. In rev-vdW-DF2, all of them were too strong. RPBE's error is mostly that of NH₃ and two alkanes, which it binds too weakly or not at all. In rev-vdW-DF2, 7 differences between them of over 0.2 eV (0.61 on average) were 25% off, and 100% had the right sign. So rev-vdW-DF2 missed our pass mark (0.2 eV and 25%, with differences under 50% off and 85% right in sign). Trends between faces are barely tested. No measured case had a halogen, a precursor or a large ligand, or was on Mo or a compound.", "A random 75 early fragments were searched again, about three times as hard and from another seed. In rev-vdW-DF2 that found a state over 0.1 eV lower (3% of a mean formation energy) in 6 of them, by at most 0.8 eV. The larger ones among them had had about 50 to 65 starts on PET-MAD, where later ones have 112."], "formation_energy_eV": {"reaction": "CH4(g) + H2O(g) → HCO* + 2.5 H2(g)", "rev-vdW-DF2": 0.19, "r²SCAN+rVV10": 0.21, "optB88-vdW": 0.16, "RPBE": 0.89, "range": "0.73 eV, 201% of their mean size (0.05 eV without RPBE)", "signs": "agree"}, "in_rev-vdW-DF2": {"bonded": "C to 3 Mo; O to 2 Mo", "bonds_to_the_slab_Å": {"C1–Mo(s)": [2.12, 2.32, 2.46], "O3–Mo(s)": [2.07, 2.13]}, "own_bonds_Å": {"C1–H2": 1.1, "C1–O3": 1.44}, "bader_charge_e": -1.19, "bader_charges_e": {"C1": -0.2, "H2": 0.06, "O3": -1.04}, "work_function_eV": {"clean": 4.45, "with_it": 4.5}, "d_band_centre_of_the_bonded_atoms_when_clean_eV": -0.18, "largest_move_of_a_slab_atom_Å": 0.14, "wavenumbers_cm-1": "154 291 337 422 475 621 811 1158 2939", "poses_and_their_eV_above_it_on_the_structures_mesh": [["C to 3 Mo; O to 2 Mo", 0.0], ["C to 4 Mo; H to 1 Mo; O to 2 Mo", 0.25], ["C to 4 Mo; O to 3 Mo", 0.28]], "structure_Å": "C1 0.00 0.00 1.03; H2 -0.14 -0.68 1.89; O3 0.59 1.24 1.49; Mo(s) -1.20 0.22 -0.71; Mo(s) 0.91 -1.55 -0.66; Mo(s) 1.99 0.70 0.06; Mo(s) -0.14 2.65 0.08"}, "run_times": ["a search for a fragment's poses with the learned potential PET-MAD (69 atoms): 143 s on 16 vCPUs (Intel Xeon).", "relaxations with a learned potential, and not DFT (69 atoms): 18 s on one shared H100.", "rev-vdW-DF2 relaxation of a slab, 6 runs (66 to 69 atoms): 29 to 169 s each on 16 vCPUs (AMD EPYC, Intel Xeon).", "rev-vdW-DF2 single point on a slab, with a search for lower electronic states, 3 runs (66 to 69 atoms): 15 to 415 s each on 16 vCPUs (AMD EPYC, Intel Xeon).", "r²SCAN+rVV10 single point on a slab, with a search for lower electronic states, 2 runs (66 to 69 atoms): 109 to 223 s each on 16 vCPUs (AMD EPYC, Intel Xeon).", "optB88-vdW single point on a slab, with a search for lower electronic states, 2 runs (66 to 69 atoms): 31 to 104 s each on 16 vCPUs (AMD EPYC).", "RPBE single point on a slab, with a search for lower electronic states, 2 runs (66 to 69 atoms): 29 to 154 s each on 16 vCPUs (AMD EPYC, Intel Xeon).", "rev-vdW-DF2 force constants of an adsorbate by finite differences in the DFT code (69 atoms): 1,079 s on 16 vCPUs (AMD EPYC)."]}